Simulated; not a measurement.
{"formula": "Y10Ga3Bi3", "space_group": "P-62m", "property": "magnetic ground state among collinear orders", "method": {"name": "r²SCAN", "program": "dft", "known_error": "On metals with no moment on V to Ni or in an f shell in our tests, it told rightly whether a magnet has a net moment or is an antiferromagnet in 4 of 7, gave moments to 7 of 18 that have no magnetic order, and made weak magnets' moments several times too large. Its competing phases and elements may have used any of our builds. Put on one zero, their energies agreed within 0.13 meV per atom in nine of ten, but about one magnetic run in fifty ended in another state."}, "notes": ["The moments are spins alone, and a site's is that within a sphere whose radius is about 0.4 of its atom's shortest bond.", "A label such as Y2 counts that element's sites, in the structure's order.", "The values with spin–orbit coupling rest on a further run, with no atom moved and the spins started along c. All the others leave it out."], "caution": "Some of these results are doubtful; see the notes after them.", "values": {"magnetic_order": "ferromagnetic", "kind_of_order_is_decided_in_this_method": false, "net_moment_μB_per_formula_unit": 0.88, "magnetisation_T": 0.023, "site_moments_μB": {"Y2": 0.08, "Y3": 0.04}, "spin_polarisation_at_fermi_level_percent": -8, "with_spin_orbit": {"net_spin_moment_μB_per_formula_unit": 1.14}, "without_it_on_the_same_k_points": {"net_spin_moment_μB_per_formula_unit": 1.14}, "list_of_orders": [{"order": "parallel spins", "energy_meV_per_magnetic_atom": -1.5}, {"order": "no moments", "energy_meV_per_magnetic_atom": 0}]}, "structure": {"cell": {"a": 8.835, "c": 6.586}, "sites": [["Y", "3f", 0.2401, 0, 0], ["Y", "3g", 0.7621, 0, 0.5], ["Y", "4h", "1/3", "2/3", 0.2358], ["Ga", "3f", 0.6077, 0, 0], ["Bi", "3g", 0.3979, 0, 0.5]], "relaxed_in": "r²SCAN", "starting_structure": "a calculated one from the Alexandria database"}, "ground_state": {"method": "r²SCAN", "program": "dft", "energy_above_hull_meV_per_atom": 18}, "notes_on_the_results": {"notes": ["By their coarse meshes of k-points, the list's energies can be several meV off.", "The polarisation is averaged over about 0.1 eV, and is negative since it favours the minority spin.", "The magnetic order is undecided, since the lowest states are too close to rank with confidence. One of them has no moments, and the values are for another. DFT often gives a metal weak moments that the real one lacks, so this one's may not be real.", "No state is clearly lower than this one, of those found from eight collinear starts. The list's distances and energies, per magnetic atom, are from rougher runs with fewer k-points, on the structure relaxed from parallel spins. With the full k-points, and relaxed only where that promised a gain, the best other state lies 0.9 meV per magnetic atom higher. One rougher run, whose opposed spins are slight within the atomic spheres, ended level with parallel spins, and isn't counted among the other states. The atoms that count as magnetic here are 7/10 of the Y."]}}